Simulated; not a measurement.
{"formula": "CuRhO2", "space_group": "R-3m", "property": "point defect", "of": {"defect": "Dy on Cu's site"}, "method": {"name": "r²SCAN supercell at one k-point, searched from several starting structures in PBEsol, corrected for its size, and set against HSE06's band edges, with the 4f electrons of Dy held in the core, as many as Dy³⁺ has", "program": "VASP 6.6.1, with our DFT code for the band edges and the permittivity, and pydefect 0.10.1 for the correction", "known_error": "This sort of defect wasn't checked systematically, but donors' levels deeper than 0.1 eV were 0.4 eV from measured ones on average, and anion vacancies' 0.6 eV; any level at which the 4f shell of Dy gains or loses an electron is missing, and so is any charge that needs one; formation energies were 0.5 eV off for Schottky and Frenkel pairs, nearly all in halides, and a like calculation of neutral oxygen vacancies was 0.8 eV off."}, "notes": ["Charges from +2 to 0 were calculated, in a supercell of 72 atoms whose images lie 9.6 Å apart. There, at one mean-value k-point, away from Γ, VASP relaxed seven defect structures with PBEsol, and then, with r²SCAN, the best at each charge that the defect held. A relaxation stops, often at its first step in the second functional, once it is predicted to gain under 4 meV more in the first or 8 meV in the second, and that gain is counted. One that runs out of steps may have up to 50 meV left. The size correction (after Kumagai and Oba) uses a static permittivity of 9.2 to 12.3 by axis.", "Only the nearest neighbours are listed, so longer bonds may be left out.", "The remaining notes are on the crystal's structure and ground state.", "r²SCAN puts Cu's and Ag's filled d levels too high, so such a compound's gap is typically 0.8 to 1.5 eV too narrow, and can close."], "caution": "Some of these results are doubtful; see the notes after them.", "structure": {"cell": {"a": 3.085, "c": 17.024}, "sites": [["Cu", "3a", 0, 0, 0], ["Rh", "3b", 0, 0, 0.5], ["O", "6c", 0, 0, 0.1072]], "relaxed_in": "r²SCAN", "starting_structure": "a measured one from the Crystallography Open Database"}, "values": {"host_band_gap_eV": 2.25, "stable_charges": [2, 1, 0], "further_charges_may_be_stable": true, "transition_levels": [{"charges": "+2/+1", "above_valence_band_eV": 2.0, "below_conduction_band_eV": 0.25, "kind": "shallow donor"}, {"charges": "+1/0", "above_valence_band_eV": 2.19, "below_conduction_band_eV": 0.06, "kind": "shallow donor"}], "formation_energy_with_fermi_level_at_valence_band_top_eV": {"+2": 1.99, "+1": 3.99, "0": 6.18}, "formation_energy_with_fermi_level_in_mid_gap_eV": 4.24, "growth_for_these_energies": {"favours_the_defect": "most", "chemical_potentials_from_elements_at_0_K_eV": {"Dy": -7.57, "Cu": 0.0}, "in_equilibrium_with": ["elemental Cu", "elemental Rh", "solid DyRhO₃ from the Materials Project"]}}, "ground_state": {"method": "r²SCAN", "program": "our DFT code", "energy_above_hull_meV_per_atom": 0, "magnetic_order": "none"}, "notes_on_the_results": {"notes": ["Aligned by the mean electrostatic potential, HSE06's valence-band top lies 0.80 eV below r²SCAN's, and its conduction-band bottom 0.47 eV above r²SCAN's, whose gap is 0.98 eV with the supercell's settings. Unless it is said below, a deep level stays put while those edges move, so its depth changes by that edge's shift.", "The level (+2/+1) is shallow: no deeper state of its electron was found by a search that began in PBEsol, and a hydrogen-like model with a calculated band mass of 0.57 free-electron masses binds it by roughly 0.25 eV. The level (+1/0) is shallow: no deeper state of its electron was found by a search that began in PBEsol, and a hydrogen-like model with a calculated band mass of 0.57 free-electron masses binds it by roughly 0.062 eV.", "At a charge of +2, it has 2 O at 2.10 to 2.14 Å, where Cu had 2 O at 1.83 Å, and lies 1.1 Å off the site.", "The 4f electrons of Dy are held in the core, so any band edge, level or trapping that they would bring is left out. This method can miss carriers that trap themselves on low-spin Co in its oxides, so it may miss one on Rh here, and a shallow level may in truth be deep. No run was made at a negative charge, since the search stops where PBEsol shows no level of the defect's own for more electrons, so such a state isn't ruled out.", "O₂ is taken as no richer than at 1000 K and 1 bar, and all else is at 0 K. The supercell's shape and volume were held, and the strain around this Dy reaches its images, so the formation energies may be too high or too low."]}, "run_times": {"this_property": ["Our DFT code, r²SCAN single point (4 atoms, 256 k-points): 4 s on 4 vCPUs (AMD EPYC).", "Our DFT code, HSE06 single point with band energies (4 atoms, 432 k-points, bands at 4 k-points): 44 s on 16 vCPUs (AMD EPYC).", "Our DFT code, r²SCAN single point with band energies (4 atoms, 400 k-points, bands at 4 k-points): 6 s on 4 vCPUs (AMD EPYC).", "Our DFT code, r²SCAN DFPT Γ-point phonons, permittivity and Born charges with their ground state (4 atoms, 500 k-points, further k-points of its own for the field's response): 29 s on 4 vCPUs (Intel Xeon Platinum 8488C).", "pydefect, finite-size charge corrections, 6 runs: 2 to 3 s each on 4 vCPUs (AMD EPYC), summing to 13 s.", "Its runs, timed or not, include those on the perfect crystal, and any on an element, but not those behind its hull of competing phases."]}}